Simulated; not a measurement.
{"formula": "Bi3TeS2", "space_group": "P-3m1", "property": "shifts of the vibrations at Γ with pressure", "method": {"name": "harmonic modes at Γ, from force constants by displacements in r²SCAN+rVV10, in cells with 2% less and more volume, with the shape and atoms relaxed", "program": "The DFT code, with our own scripts for the modes and their slopes", "known_error": "In our only test on a metal, Sb, the slope was nearly twice the measured one, while in 14 insulators without moments, half of 62 measured slopes, all under 10 cm⁻¹ per GPa, were met within 0.4."}, "notes": ["A Grüneisen parameter is −d ln ν/d ln V, and a slope is that times the frequency over the bulk modulus, both at zero pressure and 0 K.", "Under 50 cm⁻¹ neither a Grüneisen parameter nor a slope counts as a value, since a small error in the forces can change them much.", "In our tests, two codes' Grüneisen parameters differed by up to 0.15 for lines above 170 cm⁻¹, and mostly by up to 0.4 for those from 90 to 150, and none under 90 was compared. For a line near 90 cm⁻¹ that pressure softens fast, they were −5.9 and −4.4.", "In our tests on 20 non-magnetic metals in r²SCAN, 1.5 times the k-points along each axis changed the highest line's Grüneisen parameter by 3% or less in 18, and by 10 and 14% in the other two.", "The k-points can move a metal's low modes far: in our tests a denser mesh raised one by half in one metal, and made a large imaginary one real in another.", "The vibrations are calculated without spin–orbit coupling, which can shift them with such heavy atoms.", "The remaining notes are on the crystal's structure and ground state.", "The ground state's two gaps alone don't show whether spin–orbit coupling has inverted the bands."], "caution": "Some of these results are doubtful; see the notes after them.", "structure": {"cell": {"a": 4.193, "c": 23.684}, "sites": [["Bi", "2c", 0, 0, 0.1115], ["Bi", "2d", "1/3", "2/3", 0.2606], ["Bi", "2d", "1/3", "2/3", 0.5372], ["Te", "2c", 0, 0, 0.3375], ["S", "2d", "1/3", "2/3", 0.0561], ["S", "2d", "1/3", "2/3", 0.8127]], "relaxed_in": "r²SCAN+rVV10", "starting_structure": "a calculated one, made by putting other elements into a structure from the Materials Project or the Crystallography Open Database and relaxing it with the learned potential PET-OMat"}, "values": {"highest_mode_slope_cm-1_per_GPa": 4.6, "highest_mode_gruneisen_parameter": 0.52, "least_gruneisen_parameter_of_modes_from_50_cm-1": -0.5, "modes": [{"frequency_cm-1": 15, "symmetry": "Eg", "allowed_in": "Raman", "gruneisen_parameter": null, "slope_cm-1_per_GPa": null, "kinetic_energy_and_motion": "Bi 76%, Te 18%"}, {"frequency_cm-1": 17, "symmetry": "Eu", "allowed_in": "infrared", "gruneisen_parameter": null, "slope_cm-1_per_GPa": null, "kinetic_energy_and_motion": "Bi 96%"}, {"frequency_cm-1": 22, "symmetry": "A1g", "allowed_in": "Raman", "gruneisen_parameter": null, "slope_cm-1_per_GPa": null, "kinetic_energy_and_motion": "Bi 68%, Te 23%"}, {"frequency_cm-1": 26, "symmetry": "A2u", "allowed_in": "infrared", "gruneisen_parameter": null, "slope_cm-1_per_GPa": null, "kinetic_energy_and_motion": "Bi 93%"}, {"frequency_cm-1": 36, "symmetry": "Eu", "allowed_in": "infrared", "gruneisen_parameter": null, "slope_cm-1_per_GPa": null, "kinetic_energy_and_motion": "Bi 83%, Te 15%"}, {"frequency_cm-1": 36, "symmetry": "Eg", "allowed_in": "Raman", "gruneisen_parameter": null, "slope_cm-1_per_GPa": null, "kinetic_energy_and_motion": "Bi 83%"}, {"frequency_cm-1": 66, "symmetry": "A2u", "allowed_in": "infrared", "gruneisen_parameter": 0.6, "slope_cm-1_per_GPa": 1.5, "kinetic_energy_and_motion": "Bi 70%, Te 23%"}, {"frequency_cm-1": 70, "symmetry": "A1g", "allowed_in": "Raman", "gruneisen_parameter": 1.3, "slope_cm-1_per_GPa": 3.2, "kinetic_energy_and_motion": "Bi 73%, Te 19%"}, {"frequency_cm-1": 90, "symmetry": "Eu", "allowed_in": "infrared", "gruneisen_parameter": 1.8, "slope_cm-1_per_GPa": 6.1, "kinetic_energy_and_motion": "Te 35%, Bi 34%, S 31%; stretches Bi–S"}, {"frequency_cm-1": 96, "symmetry": "Eg", "allowed_in": "Raman", "gruneisen_parameter": 1.9, "slope_cm-1_per_GPa": 6.7, "kinetic_energy_and_motion": "Te 47%, Bi 33%, S 20%"}, {"frequency_cm-1": 109, "symmetry": "Eg", "allowed_in": "Raman", "gruneisen_parameter": 0.0, "slope_cm-1_per_GPa": -0.2, "kinetic_energy_and_motion": "Bi 100%"}, {"frequency_cm-1": 131, "symmetry": "Eu", "allowed_in": "infrared", "gruneisen_parameter": 0.6, "slope_cm-1_per_GPa": 3.0, "kinetic_energy_and_motion": "S 59%, Te 32%; stretches Bi–S"}, {"frequency_cm-1": 136, "symmetry": "A1g", "allowed_in": "Raman", "gruneisen_parameter": -0.5, "slope_cm-1_per_GPa": -2.4, "kinetic_energy_and_motion": "Bi 99%"}, {"frequency_cm-1": 140, "symmetry": "Eg", "allowed_in": "Raman", "gruneisen_parameter": 1.5, "slope_cm-1_per_GPa": 7.7, "kinetic_energy_and_motion": "S 74%, Te 21%; stretches Bi–S"}, {"frequency_cm-1": 154, "symmetry": "A2u", "allowed_in": "infrared", "gruneisen_parameter": 0.0, "slope_cm-1_per_GPa": 0.0, "kinetic_energy_and_motion": "Te 58%, Bi 41%"}, {"frequency_cm-1": 155, "symmetry": "A1g", "allowed_in": "Raman", "gruneisen_parameter": 0.0, "slope_cm-1_per_GPa": 0.2, "kinetic_energy_and_motion": "Te 57%, Bi 42%"}, {"frequency_cm-1": 210, "symmetry": "Eu", "allowed_in": "infrared", "gruneisen_parameter": 0.51, "slope_cm-1_per_GPa": 4.0, "kinetic_energy_and_motion": "S 98%; stretches Bi–S"}, {"frequency_cm-1": 211, "symmetry": "A2u", "allowed_in": "infrared", "gruneisen_parameter": -0.1, "slope_cm-1_per_GPa": -0.8, "kinetic_energy_and_motion": "S 86%; stretches Bi–S"}, {"frequency_cm-1": 217, "symmetry": "Eg", "allowed_in": "Raman", "gruneisen_parameter": 1.0, "slope_cm-1_per_GPa": 8.0, "kinetic_energy_and_motion": "S 97%; stretches Bi–S"}, {"frequency_cm-1": 232, "symmetry": "A1g", "allowed_in": "Raman", "gruneisen_parameter": 0.23, "slope_cm-1_per_GPa": 2.0, "kinetic_energy_and_motion": "S 86%; stretches Bi–S"}, {"frequency_cm-1": 235, "symmetry": "A2u", "allowed_in": "infrared", "gruneisen_parameter": 0.27, "slope_cm-1_per_GPa": 2.3, "kinetic_energy_and_motion": "S 94%; stretches Bi–S"}, {"frequency_cm-1": 240, "symmetry": "A1g", "allowed_in": "Raman", "gruneisen_parameter": 0.52, "slope_cm-1_per_GPa": 4.6, "kinetic_energy_and_motion": "S 96%; stretches Bi–S"}], "bulk_modulus_GPa": 27, "percent_change_of_axes_for_1_percent_of_volume": {"a": 0.08, "c": 0.84}}, "ground_state": {"method": "r²SCAN+rVV10", "program": "dft", "energy_above_hull_meV_per_atom": 36, "magnetic_order": "none"}, "notes_on_the_results": {"notes": ["If it's really a metal, free electrons largely hide the infrared lines.", "The lowest frequency is too near zero to tell whether the crystal would distort, since for such a vibration a real one under 20 cm⁻¹ can't be told from an imaginary one.", "A separate calculation of its harmonic spectrum, by frozen waves, found no imaginary mode at its own wavevectors.", "The remaining notes are on the crystal's structure and ground state.", "The ground state's bands, in r²SCAN+rVV10, touch or overlap only slightly, and that functional can close a real gap."]}, "run_times": {"this_property": ["r²SCAN+rVV10 relaxation in a fixed cell, 7 runs (12 atoms, 288 k-points): from 11 s to 23 s (both of those: 4 steps) on 16 vCPUs, summing to 2.0 min.", "r²SCAN+rVV10 finite-difference Γ-point phonons with their ground state, 3 runs (12 atoms, 288 k-points): 6.6 to 7.8 min each on 16 vCPUs (AMD EPYC), summing to 21 min.", "Together these used 6.2 vCPU-hours."]}}